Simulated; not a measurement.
{"about": "The threshold displacement energy is the least kinetic energy that one atom of a crystal has to be given for a defect to be left behind. It decides which ions and electrons damage the crystal in plasma etching, ion implantation and electron microscopy, and it depends strongly on the direction of the kick.", "case": "N on a threefold axis, bonded to 3 Si, in Si3N4 (β-Si₃N₄ structure), kicked in one direction (random direction 4, along [−0.73 0.22 0.51 1], 40° from pointing at a bonded neighbour)", "series": ["Displacing N on a threefold axis, bonded to 3 Si, in Si3N4 (β-Si₃N₄ structure), as the kick's direction (indexed in hexagonal axes) changes", "Displacing an atom X on a threefold axis, bonded to 3 A, in crystals A3X4 of the β-Si₃N₄ structure, with the kick's direction fixed (random direction 4, along [−0.73 0.22 0.51 1], 40° from pointing at a bonded neighbour), as the crystal changes"], "method": "Born–Oppenheimer molecular dynamics in r²SCAN, in VASP (plane waves to 400 eV, the PAW files Si_GW, N_GW_new, the Γ point alone, no spin, and Gaussian smearing of 0.1 eV), in a cell of 182 atoms at the lattice constants of r²SCAN. One atom of the relaxed crystal is given the kick, and our own velocity Verlet integrator moves the atoms on VASP's forces. Friction on the half of the atoms that lie farthest from the kick stands in for the rest of the crystal. A trajectory ends once every atom is back on a site of its own element, though not necessarily its first one, or once the damage has stopped changing. What is left is then relaxed, and counts as damage if an atom is still out of place and the cell lies over 0.5 eV above the perfect one. The kick is raised in strides of 20%, or more while no atom gets far, and the first stride that leaves damage is halved. Where an atom first went over 1.8 bonds and came back, at under two thirds of the threshold, the kicks 9.5% on either side are tried too. In this direction the damage was watched three times as long as in others, since that of one kick had healed, or seemed to change, after the usual time.", "limits": "The nuclei are classical and start at rest, with no thermal or zero-point motion, which would blur the threshold. The electrons stay in their lowest state without spin, so excited states and doping play no part. The cell as a whole is neutral, though a vacancy and an interstitial in it can take opposite charges. Damage counts as lasting if it's still there at the end, however small the barrier to its healing, so much of it may not survive at room temperature. A stronger kick doesn't always leave more damage, and a narrow window of damage can be missed between the kicks that were tried, or below them.", "tests_of_the_method": "The cell's size, the friction and the rules for ending a trajectory were tested without DFT, on 180 thresholds in eight classical models of Si, diamond, SiC, GaN, CdTe, quartz and MgO, against longer runs in cells of about 4,000 atoms with no friction, and with the damage relaxed in both. Of the thresholds for any damage, 60% were the same and 86% within 20%, but 8% differed by over a factor of 1.5, and those for a vacancy and an interstitial did about as well. In the same models a search in steps of 9.5% found a lower window of damage in a tenth of the cases, a median 30% lower. The PAW files' errors at short range are from two free atoms' energy in r²SCAN, in VASP at 400 eV, less that with all electrons, in PySCF. Of 24 relaxed vacancy–interstitial pairs that were drawn at random (in Al2O3, AlN, GaAs, Ge, MgO, Si3N4, SiC, SiGe, SiO2), and run for 0.5 ps at about 250 K, 24 lasted. ", "lab_check": "In crystals of this sort these thresholds haven't been checked against measurements. In oxides, the same method's least thresholds for O came out 60% and 72% under two measured ones.", "crystal_in_r²SCAN": {"name": "Si3N4 (β-Si₃N₄ structure)", "axes_in_which_directions_are_indexed_Å": {"a": [7.602, 0.0, 0.0], "b": [-3.801, 6.584, 0.0], "c": [0.0, 0.0, 2.905]}, "volume_per_atom_Å³": 10.39, "masses_Da": {"Si": 28.08, "N": 14.01}, "shortest_distance_between_the_supercell's_images_Å": 13.2, "the_struck_atom's_bonds_Å": {"Si": [1.73, 1.73, 1.73]}, "the_struck_atom's_Bader_charge": -2.31, "mean_Bader_charges": {"Si": 3.08, "N": -2.31}}, "direction": {"name": "random direction 4, along [−0.73 0.22 0.51 1], 40° from pointing at a bonded neighbour", "unit_vector": [-0.924, -0.207, 0.322], "atoms_near_its_line": [{"element": "Si", "ahead_Å": 0.16, "aside_Å": 1.72}, {"element": "Si", "ahead_Å": 1.33, "aside_Å": 1.1}, {"element": "N", "ahead_Å": 2.66, "aside_Å": 0.98}, {"element": "Si", "ahead_Å": 4.27, "aside_Å": 0.42}, {"element": "N", "ahead_Å": 4.43, "aside_Å": 1.31}]}, "threshold_displacement_energy_in_r²SCAN": {"for_any_lasting_damage": {"eV": 15.0, "between_eV": [14.3, 15.7]}, "for_a_vacancy_and_an_interstitial": {"eV": 31.1, "between_eV": [29.7, 32.6]}, "about": "Each is the middle of the two kicks that it lies between. The second needs an empty site: one that is left over when as many sites as possible are each given an atom of their own, within 0.8 of their shortest bond, or 0.65 for an atom of another element that has a nearer site. The second is usually sought up to three times the first, or 153 eV. The first also counts switched bonds and swapped atoms, if they cost over 0.5 eV. Either counts damage among any of the crystal's elements, and not only the struck one."}, "kicks_tried_in_r²SCAN": [{"kick_eV": 11.9, "outcome": "no damage: the crystal healed", "farthest_move_of_the_struck_atom_Å": 1.31, "most_kinetic_energy_of_another_atom_eV": 1.8, "fs": 69, "steps": 35, "drift_in_energy_as_percent_of_the_kick": 0.9}, {"kick_eV": 14.3, "outcome": "no damage: the crystal healed", "farthest_move_of_the_struck_atom_Å": 1.63, "most_kinetic_energy_of_another_atom_eV": 2.0, "fs": 77, "steps": 39, "drift_in_energy_as_percent_of_the_kick": 0.7}, {"kick_eV": 15.7, "outcome": "damage with no empty site (atoms between sites or sharing one: 1 N and 1 Si)", "farthest_move_of_the_struck_atom_Å": 2.18, "most_kinetic_energy_of_another_atom_eV": 2.1, "stored_energy_eV": 6.24, "fs": 575, "steps": 183, "drift_in_energy_as_percent_of_the_kick": 0.4}, {"kick_eV": 17.2, "outcome": "damage with no empty site (atoms between sites or sharing one: 1 N and 1 Si)", "farthest_move_of_the_struck_atom_Å": 2.38, "most_kinetic_energy_of_another_atom_eV": 2.3, "stored_energy_eV": 6.24, "fs": 713, "steps": 220, "drift_in_energy_as_percent_of_the_kick": 1.6}, {"kick_eV": 20.6, "outcome": "damage with no empty site (atoms between sites or sharing one: 1 N and 1 Si)", "farthest_move_of_the_struck_atom_Å": 2.55, "most_kinetic_energy_of_another_atom_eV": 2.5, "stored_energy_eV": 6.24, "fs": 680, "steps": 221, "drift_in_energy_as_percent_of_the_kick": 1.0}, {"kick_eV": 24.8, "outcome": "damage with no empty site (atoms between sites or sharing one: 1 N and 1 Si)", "farthest_move_of_the_struck_atom_Å": 2.66, "most_kinetic_energy_of_another_atom_eV": 3.5, "stored_energy_eV": 6.24, "fs": 729, "steps": 263, "drift_in_energy_as_percent_of_the_kick": 1.8}, {"kick_eV": 29.7, "outcome": "no damage: the crystal healed", "farthest_move_of_the_struck_atom_Å": 2.86, "most_kinetic_energy_of_another_atom_eV": 5.3, "fs": 124, "steps": 88, "drift_in_energy_as_percent_of_the_kick": 0.9}, {"kick_eV": 32.6, "outcome": "damage (empty sites: 1 N; atoms between sites or sharing one: 1 N; atoms that are shifted, but keep their neighbours: 1 Si)", "farthest_move_of_the_struck_atom_Å": 3.57, "most_kinetic_energy_of_another_atom_eV": 4.6, "stored_energy_eV": 8.39, "fs": 779, "steps": 279, "drift_in_energy_as_percent_of_the_kick": -0.6}, {"kick_eV": 35.7, "outcome": "damage (empty sites: 1 N; atoms between sites or sharing one: 2 N)", "farthest_move_of_the_struck_atom_Å": 4.72, "most_kinetic_energy_of_another_atom_eV": 3.5, "stored_energy_eV": 10.55, "fs": 874, "steps": 310, "drift_in_energy_as_percent_of_the_kick": 0.2}], "course_of_the_weakest_damaging_kick_in_r²SCAN": {"kick_eV": 15.7, "columns": ["fs", "the struck atom's distance from its site, Å", "its kinetic energy, eV", "the cell's potential energy, eV"], "rows": [[2.29, 0.33, 13.76, 1.93], [3.83, 0.53, 10.83, 4.74], [5.43, 0.71, 8.09, 6.91], [8.21, 0.96, 6.62, 6.82], [11.55, 1.2, 4.91, 8.08], [18.08, 1.56, 1.67, 11.16], [25.98, 1.83, 0.44, 11.67], [40.13, 2.0, 0.74, 12.92], [59.14, 2.18, 0.22, 12.9], [88.28, 1.87, 0.05, 11.74], [129.88, 1.51, 0.26, 10.61], [196.11, 1.23, 0.08, 10.01], [294.34, 1.35, 0.04, 8.99], [438.2, 1.37, 0.01, 7.81]], "highest_potential_energy": {"eV": 12.92, "as_percent_of_the_kick": 82, "fs": 40.1, "the_struck_atom's_distance_from_its_site_Å": 2.0}, "most_kinetic_energy_of_another_atom": {"element": "Si", "eV": 2.13, "fs": 9.3}, "closest_approaches_Å": {"N–N": 1.29, "N–Si": 1.35, "Si–Si": 2.27}, "error_of_the_PAW_files_for_two_free_atoms_that_close_as_percent_of_the_kick": {"N–N": 0.3, "N–Si": 0.2}}, "what_it_leaves_in_r²SCAN": {"kick_eV": 15.7, "the_struck_atom_ends": "sharing a site of Si with an atom of Si, 1.4 Å from its start", "empty_sites": [], "atoms_out_of_place": 2, "those_atoms": [{"atom": "the struck N (number 6)", "moved_Å": 1.36, "nearest_site": "Si", "from_that_site_Å": 1.35, "shares_that_site_with_number": 3, "neighbours_Å": [["N", 1.46], ["Si", 1.65], ["Si", 1.77]]}, {"atom": "another Si (number 3)", "moved_Å": 0.74, "nearest_site": "Si", "from_that_site_Å": 0.74, "shares_that_site_with_number": 6, "neighbours_Å": [["N", 1.65], ["N", 1.76], ["N", 1.76], ["Si", 2.33]]}], "atoms_that_took_a_like_atom's_site": 0, "stored_energy_eV": 6.24, "stored_as_percent_of_the_kick": 40}, "what_the_weakest_kick_that_empties_a_site_leaves_in_r²SCAN": {"kick_eV": 32.6, "the_struck_atom_ends": "on another site of its own element, 2.8 Å from its start", "empty_sites": [{"element": "N", "from_the_struck_atom's_site_Å": 0.0}], "atoms_out_of_place": 2, "those_atoms": [{"atom": "another N (number 24)", "moved_Å": 1.56, "nearest_site": "N", "from_that_site_Å": 1.56, "from_the_nearest_empty_site_or_its_periodic_image_Å": 3.95, "neighbours_Å": [["Si", 1.7], ["N", 1.7], ["Si", 1.83]]}, {"atom": "another Si (number 0)", "moved_Å": 0.87, "nearest_site": "Si", "from_that_site_Å": 0.87, "from_the_nearest_empty_site_or_its_periodic_image_Å": 2.6, "neighbours_Å": [["N", 1.67], ["N", 1.69], ["N", 1.7], ["N", 1.77], ["Si", 2.72]], "note": "It keeps the neighbours that it started with."}], "atoms_that_took_a_like_atom's_site": 1, "stored_energy_eV": 8.39, "stored_as_percent_of_the_kick": 26}, "energies_by_method": {"about": "Single points in VASP, without spin, on the r²SCAN structures from the kick of 15.7 eV, each less the perfect cell's energy in the same method. They show how far the methods agree on the energies behind the threshold, and aren't thresholds themselves.", "potential_energy_of_its_highest_frame": {"r²SCAN": {"eV": 12.92}, "PBEsol": {"eV": 11.93, "percent_over_r²SCAN": -7.7}, "RPBE": {"eV": 11.99, "percent_over_r²SCAN": -7.3}, "HSE06": {"eV": 13.06, "percent_over_r²SCAN": 1.0}, "with_other_settings": {"r²SCAN on four k-points": {"eV": 12.94, "percent_over_r²SCAN": 0.1}, "r²SCAN at 900 eV, with the PAW files Si_GW, N_h_GW": {"eV": 12.96, "percent_over_r²SCAN": 0.3}}, "the_methods_agree_on_its_sign": true}, "energy_stored_in_the_relaxed_damage": {"r²SCAN": {"eV": 6.24}, "PBEsol": {"eV": 5.68, "percent_over_r²SCAN": -8.9}, "RPBE": {"eV": 5.84, "percent_over_r²SCAN": -6.4}, "HSE06": {"eV": 6.08, "percent_over_r²SCAN": -2.4}, "with_other_settings": {"r²SCAN on four k-points": {"eV": 6.24, "percent_over_r²SCAN": 0.1}, "r²SCAN at 900 eV, with the PAW files Si_GW, N_h_GW": {"eV": 6.25, "percent_over_r²SCAN": 0.2}}, "the_methods_agree_on_its_sign": true}, "spin": "In r²SCAN, a start from parallel moments on the atoms around the damage finds no lower state with spin."}, "projectiles_from_r²SCAN's_threshold_for_any_damage": {"about": "The least energy with which each could hand a free atom of this element 15.0 eV, in one head-on collision. These aren't a real ion's thresholds: it loses energy on its way in and pushes on several atoms at once, but in a compound can hand on more by way of another element's atom.", "ions_eV": {"H": 59.9, "He": 21.7, "B": 15.3, "F": 15.4, "Ar": 19.5, "As": 28.3, "Xe": 43.1}, "electron_keV": 88.1}, "doubts": ["Some of these results are doubtful; see the notes after them."], "structures": {"about": "Lengths are in Å, positions are Cartesian, and atoms are counted from 0.", "primitive_cell": {"symbols": ["Si", "Si", "Si", "Si", "Si", "Si", "N", "N", "N", "N", "N", "N", "N", "N"], "cell": [[7.6021, 0.0, 0.0], [-3.8011, 6.5836, 0.0], [0.0, 0.0, 2.9051]], "positions": [[-1.592, 5.0628, 2.1788], [5.3931, 1.5208, 0.7263], [3.5885, 3.9102, 0.7263], [0.2125, 2.6735, 2.1788], [1.3795, 5.431, 2.1788], [2.4215, 1.1527, 0.7263], [0.0, 4.3891, 2.1788], [3.8011, 2.1945, 0.7263], [2.3935, 0.2036, 2.1788], [1.4075, 6.38, 0.7263], [-2.428, 4.6126, 0.7263], [6.229, 1.9711, 2.1788], [2.7806, 4.409, 2.1788], [1.0204, 2.1746, 0.7263]]}, "struck_atom_of_the_primitive_cell": 6, "supercell_in_primitive_vectors": [[2, 1, 0], [1, -1, 1], [1, 0, -4]], "struck_atom_of_the_supercell": {"number": 6, "starts_at": [0.0, 4.389, 2.179]}, "supercell_after_the_kick_of_15.7_eV": {"symbols": ["Si", "Si", "Si", "Si", "Si", "Si", "N", "N", "N", "N", "N", "N", "N", "N", "Si", "Si", "Si", "Si", "Si", "Si", "N", "N", "N", "N", "N", "N", "N", "N", "Si", "Si", "Si", "Si", "Si", "Si", "N", "N", "N", "N", "N", "N", "N", "N", "Si", "Si", "Si", "Si", "Si", "Si", "N", "N", "N", "N", "N", "N", "N", "N", "Si", "Si", "Si", "Si", "Si", "Si", "N", "N", "N", "N", "N", "N", "N", "N", "Si", "Si", "Si", "Si", "Si", "Si", "N", "N", "N", "N", "N", "N", "N", "N", "Si", "Si", "Si", "Si", "Si", "Si", "N", "N", "N", "N", "N", "N", "N", "N", "Si", "Si", "Si", "Si", "Si", "Si", "N", "N", "N", "N", "N", "N", "N", "N", "Si", "Si", "Si", "Si", "Si", "Si", "N", "N", "N", "N", "N", "N", "N", "N", "Si", "Si", "Si", "Si", "Si", "Si", "N", "N", "N", "N", "N", "N", "N", "N", "Si", "Si", "Si", "Si", "Si", "Si", "N", "N", "N", "N", "N", "N", "N", "N", "Si", "Si", "Si", "Si", "Si", "Si", "N", "N", "N", "N", "N", "N", "N", "N", "Si", "Si", "Si", "Si", "Si", "Si", "N", "N", "N", "N", "N", "N", "N", "N"], "cell": [[11.4032, 6.5836, 0.0], [11.4032, -6.5836, 2.9051], [7.6021, 0.0, -11.6204]], "positions": [[-1.82, 4.93, 2.18], [5.44, 1.51, 0.72], [3.68, 3.91, 0.71], [0.72, 3.22, 2.18], [1.52, 5.41, 2.18], [2.46, 1.18, 0.73], [-0.93, 3.4, 2.18], [3.86, 2.19, 0.73], [2.41, 0.22, 2.18], [1.46, 6.37, 0.74], [-2.62, 4.72, 0.66], [6.28, 1.94, 2.18], [3.0, 4.47, 2.18], [1.14, 2.29, 0.74], [5.96, 5.07, -6.54], [13.04, 1.5, -7.99], [11.28, 3.9, -7.96], [7.81, 2.7, -6.6], [8.99, 5.43, -6.55], [10.06, 1.18, -7.99], [7.58, 4.41, -6.62], [11.46, 2.19, -7.98], [9.97, 0.22, -6.55], [9.07, 6.37, -7.99], [4.98, 4.72, -7.93], [13.86, 1.95, -6.53], [10.41, 4.42, -6.54], [8.74, 2.3, -8.01], [6.01, 5.07, -3.64], [13.0, 1.51, -5.08], [11.2, 3.91, -5.08], [7.82, 2.68, -3.65], [8.99, 5.43, -3.63], [10.01, 1.17, -5.1], [7.6, 4.4, -3.66], [11.4, 2.19, -5.09], [9.98, 0.22, -3.65], [9.02, 6.37, -5.09], [5.16, 4.61, -5.08], [13.84, 1.96, -3.63], [10.39, 4.42, -3.63], [8.61, 2.2, -5.12], [6.05, 5.06, -0.75], [13.0, 1.52, -2.18], [11.2, 3.91, -2.18], [7.84, 2.68, -0.74], [9.01, 5.44, -0.73], [10.02, 1.16, -2.19], [7.64, 4.4, -0.75], [11.41, 2.2, -2.19], [9.99, 0.21, -0.74], [9.03, 6.39, -2.18], [5.19, 4.6, -2.18], [13.83, 1.96, -0.72], [10.4, 4.41, -0.73], [8.63, 2.19, -2.2], [6.05, 5.05, 2.18], [13.0, 1.51, 0.73], [11.2, 3.91, 0.72], [7.85, 2.66, 2.18], [9.0, 5.44, 2.18], [10.03, 1.15, 0.71], [7.64, 4.38, 2.19], [11.41, 2.19, 0.72], [10.01, 0.2, 2.16], [9.02, 6.4, 0.73], [5.26, 4.59, 0.71], [13.82, 1.97, 2.18], [10.39, 4.4, 2.18], [8.64, 2.18, 0.72], [13.65, 5.05, -6.51], [20.61, 1.51, -7.99], [18.79, 3.88, -7.99], [15.44, 2.66, -6.53], [16.61, 5.43, -6.54], [17.65, 1.09, -7.98], [15.24, 4.38, -6.52], [19.0, 2.16, -7.98], [17.66, 0.06, -6.54], [16.62, 6.39, -8.0], [12.86, 4.59, -7.96], [21.42, 1.98, -6.53], [17.99, 4.39, -6.55], [16.25, 2.13, -7.97], [13.62, 5.06, -3.62], [20.6, 1.51, -5.08], [18.78, 3.88, -5.09], [15.43, 2.66, -3.64], [16.59, 5.43, -3.64], [17.64, 1.09, -5.09], [15.21, 4.38, -3.64], [19.0, 2.16, -5.1], [17.61, 0.2, -3.62], [16.63, 6.38, -5.09], [12.8, 4.6, -5.07], [21.42, 1.98, -3.62], [17.98, 4.39, -3.64], [16.24, 2.13, -5.09], [13.61, 5.08, -0.72], [20.59, 1.52, -2.18], [18.79, 3.9, -2.19], [15.41, 2.68, -0.73], [16.58, 5.43, -0.74], [17.62, 1.15, -2.18], [15.2, 4.39, -0.73], [19.0, 2.19, -2.18], [17.59, 0.21, -0.72], [16.62, 6.38, -2.19], [12.78, 4.62, -2.17], [21.43, 1.97, -0.72], [17.97, 4.4, -0.74], [16.22, 2.17, -2.18], [13.6, 5.08, 2.18], [20.6, 1.53, 0.73], [18.77, 3.9, 0.71], [15.4, 2.68, 2.18], [16.55, 5.43, 2.16], [17.62, 1.16, 0.73], [15.18, 4.39, 2.18], [19.0, 2.19, 0.72], [17.58, 0.2, 2.17], [16.62, 6.38, 0.71], [12.77, 4.63, 0.73], [21.43, 1.99, 2.19], [17.91, 4.37, 2.14], [16.22, 2.18, 0.73], [21.18, 5.07, -6.54], [28.13, 1.54, -8.01], [26.29, 3.89, -8.02], [23.0, 2.68, -6.53], [24.15, 5.43, -6.53], [25.18, 1.14, -7.99], [22.77, 4.4, -6.53], [26.53, 2.19, -8.04], [25.18, 0.2, -6.53], [24.22, 6.36, -7.99], [20.36, 4.62, -7.99], [28.83, 2.09, -6.54], [25.51, 4.36, -6.54], [23.79, 2.17, -7.98], [21.19, 5.07, -3.64], [28.13, 1.54, -5.06], [26.29, 3.89, -5.05], [23.0, 2.68, -3.62], [24.15, 5.43, -3.61], [25.18, 1.14, -5.07], [22.77, 4.4, -3.62], [26.53, 2.19, -5.02], [25.18, 0.19, -3.61], [24.2, 6.37, -5.08], [20.35, 4.61, -5.09], [29.03, 1.99, -3.65], [25.51, 4.37, -3.59], [23.79, 2.17, -5.07], [21.2, 5.07, -0.73], [28.21, 1.53, -2.18], [26.37, 3.9, -2.16], [23.01, 2.68, -0.71], [24.18, 5.43, -0.71], [25.22, 1.15, -2.17], [22.79, 4.39, -0.7], [26.61, 2.19, -2.17], [25.19, 0.21, -0.71], [24.2, 6.38, -2.16], [20.36, 4.63, -2.18], [29.04, 1.97, -0.73], [25.58, 4.41, -0.71], [23.81, 2.18, -2.16], [21.17, 5.08, 2.18], [28.21, 1.52, 0.72], [26.41, 3.91, 0.73], [23.02, 2.69, 2.24], [24.2, 5.42, 2.2], [25.22, 1.17, 0.74], [22.78, 4.41, 2.27], [26.61, 2.19, 0.73], [25.19, 0.22, 2.19], [24.21, 6.37, 0.74], [20.36, 4.62, 0.72], [29.07, 1.96, 2.17], [25.62, 4.42, 2.19], [23.81, 2.19, 0.76]]}}, "notes_on_the_results": {"doubts": ["At 15.7 eV a site would count as empty if an atom could fill one only from 0.05 bonds nearer, so the threshold for a vacancy may rest on our rule for an empty site.", "At 17.2 eV a site would count as empty if an atom could fill one only from 0.05 bonds nearer, so the threshold for a vacancy may rest on our rule for an empty site.", "At 20.6 eV a site would count as empty if an atom could fill one only from 0.05 bonds nearer, so the threshold for a vacancy may rest on our rule for an empty site.", "At 24.8 eV a site would count as empty if an atom could fill one only from 0.05 bonds nearer, so the threshold for a vacancy may rest on our rule for an empty site."]}, "run_times": ["r²SCAN relaxation of the crystal's own cell in VASP (14 atoms): 129 s on 16 vCPUs (Intel Xeon).", "r²SCAN relaxation in VASP (182 atoms): 429 s on 32 vCPUs (AMD EPYC).", "a leg of a r²SCAN trajectory in VASP, 34 runs (182 atoms): 296 to 3,744 s each on 32 vCPUs (AMD EPYC, Intel Xeon).", "r²SCAN relaxation after a trajectory, in VASP, 6 runs (182 atoms): 466 to 1,102 s each on 32 vCPUs (AMD EPYC, Intel Xeon).", "single points in VASP (r²SCAN, PBEsol, RPBE), 3 runs (182 atoms): 275 to 2,126 s each on 32 vCPUs (AMD EPYC).", "single point in VASP (r²SCAN), 7 runs (182 atoms): 270 to 622 s each on 32 vCPUs (AMD EPYC).", "single points in VASP (r²SCAN, HSE06), 3 runs (182 atoms): 1,000 to 1,336 s each on 32 vCPUs (AMD EPYC).", "r²SCAN single point in VASP, with Bader's charges by critic2 (182 atoms): 214 s on 32 vCPUs (AMD EPYC)."]}